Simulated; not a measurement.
{"series": "Knocking W, kicked with any ligands of its own, off bare W(110), along the normal, after a modification (12 in the cell, or 14.2 per nm²)", "what_changes": "the modifier, and with it the site", "about": "These values are gathered from the members' own records, and the series may have further members that aren't given here. A pair of members is compared in the methods that have both. The methods disagree on it if two put it in opposite orders, each by more than any stated margin, and it's otherwise too close to tell if one is within that margin. Signs are counted likewise. A percentage is null where the mean size is within the margin. Agreement between methods doesn't show that they're right.", "quantities": [{"quantity": "the least kick that takes it off, in eV", "methods_and_checks": ["Molecular dynamics in r²SCAN in VASP, on few k-points, with each threshold found to within 3%. Where surfaces are compared, each has one site, chosen for its few bonds to the host, and beside a foreign atom if any is. It needn't be the easiest site. A group's atoms all get the same velocity, and the threshold for a recoil of just one of them could be quite different. A sample was searched again in other functionals. Three thresholds in r²SCAN were checked against electron-beam damage. A threshold's largest part is the energy to free an atom, which was checked by 24 elements' cohesive energies, without zero-point or spin–orbit terms. In r²SCAN those are a mean of 0.36 eV (6%) off, and the differences between elements 0.51 eV (25%), of which 94% have the right sign. The three thresholds meet the marks that were set beforehand, but those differences miss theirs, of 20%, so a comparison between elemental solids is rough."], "members": [{"member": "added Cl: WCl₄ from atom 50, with 2 bonds to Cl", "note": "Its own record lists doubts.", "r²SCAN": 0.757}, {"member": "added H: W from atom 30, with 13 bonds to H and W", "note": "It probably has to squeeze past another atom.", "r²SCAN": 11.1}, {"member": "added O: W from atom 48, with 13 bonds to O and W", "note": "WO₂ leaves. It probably has to squeeze past another atom.", "r²SCAN": 14.2}]}, {"quantity": "the frozen removal energy, in eV", "methods_and_checks": ["In VASP, on few k-points. The energy to take the kicked atoms far away with every atom frozen, theirs and the slab's, as single points on the r²SCAN structure. The slab and the free atoms are each neutral, and each the lowest that a few starting spins led to. The other methods start from r²SCAN's electronic states, and only rVV10 has long-range dispersion. Nothing relaxes, so it's more than a desorption energy. It can't be measured."], "members": [{"member": "added Cl: WCl₄ from atom 50, with 2 bonds to Cl", "note": "Its own record lists doubts.", "r²SCAN": 1.96, "r²SCAN+rVV10": 2.49, "PBEsol": 2.32, "RPBE": 1.12}, {"member": "added H: W from atom 30, with 13 bonds to H and W", "r²SCAN": 10.0, "r²SCAN+rVV10": 10.4, "PBEsol": 11.41, "RPBE": 9.33}, {"member": "added O: W from atom 48, with 13 bonds to O and W", "r²SCAN": 12.7, "r²SCAN+rVV10": 13.13, "PBEsol": 13.82, "RPBE": 11.4}], "agreement": {"margin": 0.1, "all methods": {"on_each_member's_sign": {"agree": 3, "disagree": 0}, "on_each_pair's_order": {"agree": 3, "disagree": 0}}, "r²SCAN+rVV10 against r²SCAN": {"on_each_member's_sign": {"agree": 3, "disagree": 0}, "on_each_pair's_order": {"agree": 3, "disagree": 0}, "mean_difference": 0.453, "mean_absolute_difference_as_percent_of_the_mean_size": 5.5, "mean_absolute_difference_in_changes_between_members_as_percent_of_their_mean_size": 1.2}, "PBEsol against r²SCAN": {"on_each_member's_sign": {"agree": 3, "disagree": 0}, "on_each_pair's_order": {"agree": 3, "disagree": 0}, "mean_difference": 0.963, "mean_absolute_difference_as_percent_of_the_mean_size": 11.7, "mean_absolute_difference_in_changes_between_members_as_percent_of_their_mean_size": 9.8}, "RPBE against r²SCAN": {"on_each_member's_sign": {"agree": 3, "disagree": 0}, "on_each_pair's_order": {"agree": 3, "disagree": 0}, "mean_difference": -0.937, "mean_absolute_difference_as_percent_of_the_mean_size": 11.4, "mean_absolute_difference_in_changes_between_members_as_percent_of_their_mean_size": 5.9}}}]}